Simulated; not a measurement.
{"formula": "V2O5", "space_group": "Pmmn", "property": "Seebeck coefficient against doping and temperature", "of": {"carriers": "holes"}, "method": {"name": "Boltzmann equation at a constant relaxation time, on HSE06's bands with spin–orbit coupling, as our own script fitted them to its levels and r²SCAN's", "program": "The DFT code and BoltzTraP2 26.3.1", "known_error": "In our only tests with gaps over 1 eV in r²SCAN, on three oxides and TiCoSb, whose gaps reach 2.2 eV, it fell short of all 14 measured coefficients, typically by a third. Our checks add no k-points between the lines that a note describes, so a value can occasionally be off by several times what they show, above all where many bands cross near an edge, as in a supercell."}, "notes": ["Each mass is that of one parabolic band with as many holes and the same conductivity or Seebeck coefficient.", "The values without an axis are for grains of all orientations side by side.", "While one sign of carrier conducts, the coefficient depends on how the relaxation time changes with energy, and not on its length. The second set of values has scattering in proportion to the density of states, which in doped crystals missed measurements by more, nearly always falling short, and sometimes had the wrong sign.", "Doping only moves the Fermi level in the static crystal's bands, which is crude at 10²¹ per cm³. Phonon drag and polarons are left out, and whether the crystal can be so doped or so heated isn't calculated.", "The remaining notes are on the crystal's structure and ground state.", "A real form can lie above another if it is made at high pressure or temperature. DFT can also misrank two forms, as r²SCAN puts rutile above anatase, and hcp Co above bcc.", "In our tests on thirteen oxides of pentavalent V, the gap in r²SCAN was from 13% narrower than the measured one to 30% wider, and more often wider."], "caution": "Some of these results are doubtful; see the notes after them.", "values": {"net_doping_per_cm3": [1e+18, 1e+19, 1e+20, 1e+21], "seebeck_coefficient_microvolt_per_K": {"300 K": [694, 496, 300, 124], "600 K": [785, 586, 389, 200], "900 K": [840, 642, 444, 251]}, "seebeck_coefficient_with_scattering_by_density_of_states_microvolt_per_K": {"300 K": [654, 456, 260, 84], "600 K": [731, 533, 335, 145], "900 K": [783, 585, 387, 195]}, "seebeck_coefficient_by_axis_microvolt_per_K": {"a": {"300 K": [687, 489, 292, 110], "600 K": [770, 572, 374, 186], "900 K": [835, 636, 439, 249]}, "b": {"300 K": [729, 531, 339, 174], "600 K": [824, 625, 427, 230], "900 K": [862, 663, 465, 267]}, "c": {"300 K": [693, 495, 299, 121], "600 K": [783, 585, 388, 199], "900 K": [838, 640, 442, 249]}}, "conductivity_over_relaxation_time_1e18_per_ohm_m_s": {"300 K": [0.011, 0.11, 1.1, 11], "600 K": [0.01, 0.1, 1.0, 9.7], "900 K": [0.009, 0.09, 0.89, 8.6]}, "conductivity_over_relaxation_time_by_axis_1e18_per_ohm_m_s": {"a": {"300 K": [0.007, 0.07, 0.69, 6.3], "600 K": [0.0056, 0.056, 0.56, 5.1], "900 K": [0.0047, 0.047, 0.47, 4.4]}, "b": {"300 K": [0.0024, 0.024, 0.24, 3.0], "600 K": [0.003, 0.03, 0.3, 3.2], "900 K": [0.0031, 0.031, 0.31, 3.1]}, "c": {"300 K": [0.025, 0.25, 2.5, 24], "600 K": [0.022, 0.22, 2.2, 21], "900 K": [0.019, 0.19, 1.9, 18]}}, "fermi_level_below_the_valence_band_top_eV": {"300 K": [-0.15, -0.09, -0.03, 0.06], "600 K": [-0.35, -0.23, -0.11, 0.03], "900 K": [-0.58, -0.4, -0.22, -0.03]}, "conductivity_mass_in_electron_masses": {"300 K": [2.5, 2.5, 2.5, 2.6], "600 K": [2.8, 2.8, 2.8, 2.9], "900 K": [3.1, 3.1, 3.1, 3.3]}, "seebeck_mass_in_electron_masses": {"300 K": [4.7, 4.7, 4.7, 4.7], "600 K": [4.8, 4.8, 4.8, 4.8], "900 K": [4.9, 4.9, 4.9, 4.9]}, "highest_power_factor_over_relaxation_time_1e10_W_per_m_K2_s": {"300 K": 17, "600 K": 39, "900 K": 54}, "doping_at_that_power_factor_per_cm3": {"300 K": 7e+20, "600 K": 1e+21, "900 K": 1e+21}, "seebeck_coefficient_at_that_power_factor_microvolt_per_K": {"300 K": 144, "600 K": 200, "900 K": 251}, "gap_of_these_bands_eV": 3.26}, "structure": {"origin_choice": 2, "cell": {"a": 3.535, "b": 11.564, "c": 4.222}, "sites": [["V", "4e", 0.25, 0.1018, 0.1118], ["O", "2a", 0.25, 0.25, 1.0064], ["O", "4e", 0.25, 0.1032, 0.4852], ["O", "4e", 0.25, 0.5687, 0.9962]], "relaxed_in": "r²SCAN+rVV10", "starting_structure": "a measured one from the Crystallography Open Database"}, "ground_state": {"method": "r²SCAN+rVV10", "program": "dft", "energy_above_hull_meV_per_atom": 13, "magnetic_order": "none"}, "notes_on_the_results": {"notes": ["The bands are r²SCAN's, corrected by a fit to HSE06's own levels at 42 k-points. Near the edges the fit misses a point that is left out of it by about 6 meV, on average.", "The bands have a gap of 3.26 eV, against a gap of 2.06 eV in r²SCAN with spin–orbit coupling.", "Within 0.3 eV of their top, the valence bands have maxima at the zone-boundary point k = (0.5, 0, 0.5) (one valley, shared by 2 bands), at the zone-boundary point k = (0.5, 0.5, 0.5) (one valley, shared by 2 bands, 0.05 eV lower) and at the zone-boundary point k = (0.5, 0, 0.5) (one valley, 0.24 eV lower). Here k is in the reciprocal axes of the conventional cell. Valleys with a barrier of under 15 meV between them count as one. Where two bands cross, the interpolation can make the crossing look like a valley.", "The sums count the calculated bands' states within 1.2 eV of the band edges, with BoltzTraP2's limit on the Fermi function's argument (fd._FD_XMAX) set to 60. For the second set, our script finds the mean squared velocity at each energy in bins of 0.005 meV, on up to eight randomly shifted k-meshes.", "BoltzTraP2 interpolated the bands from 540 k-points that symmetry leaves distinct, and misses further points near the edges by about 1 meV. The crystal's lattice planes lie up to 11.6 Å apart, so each k-point near a band edge was put on a line of 16 across the zone, at right angles to those planes. As a check, the sums were repeated with lines of half as many, and with a Fourier series that is smoother from one line to the next, each time with other random shifts. That changes the given tables of Seebeck coefficients and conductivities by 4% or less, with a coefficient's size taken as at least 86 μV/K and at most 500.", "The highest power factor is sought among the dopings of 10¹⁷ to 10²¹ per cm³ that give the coefficient the carriers' own sign, and leave the Fermi level within 0.5 eV of the gap. At 600 and 900 K it is still rising at one of those limits.", "The remaining notes are on the crystal's structure and ground state.", "The crystal lies 13 meV per atom above another structure of this formula, one from our own calculations in space group P4/n."]}, "run_times": {"this_property": ["r²SCAN single point, 2 runs (14 atoms): 7 s (48 k-points) and 10 s (224 k-points) on 4 vCPUs.", "r²SCAN single point with band energies (14 atoms, 48 k-points, bands at 97 k-points): 6 s on 16 vCPUs (AMD EPYC).", "r²SCAN single point with band energies, 2 runs (14 atoms, 48 k-points): 6 s (bands at 8 k-points) and 9 s (bands at 31 k-points) on 4 vCPUs (Intel Xeon).", "r²SCAN+SOC single point with band energies, 9 runs (14 atoms, 48 k-points): from 8 s (bands at 12 k-points) to 57 s (bands at 106 k-points) on 16 vCPUs, summing to 4.0 min.", "Gaussian-process model of a hybrid's correction to the bands, 3 runs: 2 s each on 4 vCPUs (AMD EPYC), summing to 6 s.", "HSE06+SOC single point with band energies, 2 runs (14 atoms, 30 k-points, light settings): 84 s (bands at 12 k-points) and 92 s (bands at 18 k-points) on 16 vCPUs (AMD EPYC).", "BoltzTraP2, band interpolation and Boltzmann transport, 3 runs (14 atoms, 10 bands): from 32 s (300 irreducible k-points) to 39 s (540 irreducible k-points) on 4 vCPUs (AMD EPYC), summing to 1.8 min.", "BoltzTraP2, band interpolation and search for valleys (14 atoms, 10 bands, 119 irreducible k-points): 5 s on 4 vCPUs (AMD EPYC).", "Together these used 2.1 vCPU-hours."]}}